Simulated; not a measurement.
{"formula": "SiP2O7", "space_group": "Pa-3", "property": "the optical frequencies, with the atoms that move in each", "method": {"name": "lattice dynamics at Γ, starting from the crystal as relaxed in r²SCANh", "program": "our DFT code", "run_in": "r²SCANh", "as_run": ["Our DFT code calculated the vibrations at Γ by perturbation theory in r²SCANh, for the relaxed crystal."], "in_general": "The harmonic frequencies at the zone centre of the primitive cell are calculated in the ground state's own method and magnetic order, for a metal or an insulator. They leave out the longitudinal shift, anharmonicity and the rest of the zone, so they can't show that a crystal is stable. Against 15 or more crystals' measurements, r²SCAN's and HSE06's highest frequency was typically 2 or 3% off, more if soft. Our DFT code gives the force constants, or VASP the forces on displaced atoms, from which our own scripts take them. The scripts impose the crystal's symmetry and the acoustic sum rule, and find the modes.", "caveats": ["This is the small average cell, with straight P–O–P links. The real cubic crystal has a cell 27 times as large, in which most are bent."]}, "notes": ["Our DFT code calculated the vibrations at Γ by perturbation theory in r²SCANh, for the relaxed crystal."], "structure": {"cell": {"a": 7.645}, "sites": [["Si", "4a", 0, 0, 0], ["P", "8c", 0.3807, 0.3807, 0.3807], ["O", "4b", 0.5, 0.5, 0.5], ["O", "24d", 0.0611, 0.6946, 0.3979]], "relaxed_in": "r²SCANh", "starting_structure": "a calculated one from the Materials Project"}, "values": {"lowest_optical_vibration_at_Γ_in_cm⁻¹": 97, "highest_vibration_at_Γ_without_the_longitudinal_shift_in_cm⁻¹": 1381}, "notes_on_the_results": {"notes": ["Optical vibrations at Γ in cm⁻¹, each with the element that has the largest share of its kinetic energy: 97 (×3, 99% O), 100 (×2, 83% O), 113 (75% O), 119 (×3, 84% O), 145 (×3, 91% O), 188 (69% O), 211 (×3, 72% O), 232 (×3, 94% O), 245 (×2, 85% O), 255 (91% O), 257 (×2, 65% O), 274 (×3, 80% O), 277 (×3, 89% O), 335 (×3, 60% O), 375 (×3, 82% O), 383 (×3, 52% O), 393 (×3, 87% O), 396 (97% O), 406 (×2, 92% O), 412 (×2, 62% O), 419 (×3, 90% O), 441 (×3, 86% O), 448 (×2, 90% O), 448 (×3, 81% O), 450 (×3, 57% O), 452 (50% O), 457 (×3, 65% O), 559 (×2, 59% O), 579 (×3, 69% O), 589 (×3, 51% O), 621 (53% Si), 642 (×3, 51% Si), 667 (×3, 42% Si), 681 (×2, 41% Si), 701 (×3, 40% O), 715 (80% P), 735 (×3, 72% P), 1070 (×3, 81% O), 1071 (82% O), 1160 (×2, 64% O), 1164 (×3, 63% O), 1211 (×3, 88% O), 1219 (×3, 69% O), 1222 (×3, 92% O), 1224 (×2, 64% O), 1225 (96% O), 1238 (×3, 66% O), 1277 (91% O), 1381 (×3, 70% O). In a polar crystal these are the transverse frequencies.", "Each element's frequency in cm⁻¹, if one of its atoms moved in every primitive cell, all in step, with the other atoms held, as a root mean square over sites and directions: Si 542, P 781 and O 694. The root mean square of all the frequencies at Γ, with the three acoustic ones as zero, is 699 cm⁻¹."]}, "run_times": {"this_calculation": ["Our DFT code, r²SCANh DFPT Γ-point phonons with their ground state (40 atoms, 3×3×3 k-mesh): 35 min on 32 vCPUs (Intel Xeon)."]}}